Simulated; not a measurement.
{"formula": "Ba2HfTiO6", "space_group": "Fm-3m", "property": "spin–orbit splittings at the band edges", "method": {"name": "r²SCAN with spin–orbit coupling", "program": "dft", "known_error": "In our tests on 11 semiconductors with no atom heavier than tellurium, r²SCAN's split-off energies were typically 5% under the measured ones (in Carrier and Wei, arXiv:cond-mat/0403409), while its gaps are usually too narrow, and its spin splittings have had only one test against measurement (Sakano et al., arXiv:1205.3005)."}, "notes": ["The bands, and so the gap, were made self-consistent with spin–orbit coupling, with no atom moved.", "The crystal has an inversion, which with time reversal keeps every level twofold, so no band's spins are split.", "The remaining notes are on the crystal's structure and ground state.", "The gap in r²SCAN is typically 20 to 30% too narrow, by our tests."], "structure": {"cell": {"a": 8.164}, "sites": [["Ba", "8c", 0.25, 0.25, 0.25], ["Hf", "4a", 0, 0, 0], ["Ti", "4b", 0.5, 0.5, 0.5], ["O", "24e", 0.2563, 0, 0]], "relaxed_in": "r²SCAN", "starting_structure": "a calculated one from the Alexandria database"}, "values": {"r²SCAN_gap_without_the_coupling_eV": 2.9, "r²SCAN_gap_with_the_coupling_eV": 2.87, "valence_top_at": "Γ", "conduction_bottom_at": "Γ", "valence_spin_splitting_meV": 0, "valence_spin_splitting_coefficient_α_eV_Å": 0, "conduction_split_off_energy_eV": 0.079, "conduction_spin_splitting_meV": 0, "conduction_spin_splitting_coefficient_α_eV_Å": 0}, "measured": ["Measured on BaHf0.5Ti0.5O3 (alloy, amorphous): optical gap 4.6 eV (film, direct allowed transition fit, spectroscopic ellipsometry).", "Measured on BaHf0.5Ti0.5O3 (alloy, amorphous): optical gap 4.6 eV (film, spectroscopic ellipsometry)."], "ground_state": {"method": "r²SCAN", "program": "dft", "energy_above_hull_meV_per_atom": 5, "magnetic_order": "none"}, "notes_on_the_results": {"notes": ["Without the coupling, the valence edge at Γ is a threefold level. With it, the second pair of levels there lies under 1 meV lower than the first, and the third 18 meV lower. The closest fit to one threefold level has a split-off energy of 18 meV. That doesn't count as a value, since without the coupling another level lies only 139 meV beyond it, and may be among those pairs.", "Without the coupling, the conduction edge at Γ is a threefold level. With it, the edge there is fourfold, counting spins, and a twofold level lies 79 meV higher, which is the split-off energy."]}, "run_times": {"this_property": ["r²SCAN+SOC single point with band energies (10 atoms, 4×4×4 k-mesh, with a search for the band edges over many further k-points): 6 s on 16 vCPUs (AMD EPYC)."]}}